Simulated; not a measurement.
{"formula": "AgMg2InS4", "space_group": "I-42m", "property": "point defect", "of": {"defect": "Al on Mg's site"}, "method": {"name": "HSE06 supercell at one k-point, with the atoms held where r²SCAN left them after a search in PBEsol, and corrected for its size", "program": "VASP 6.6.1, with our DFT code for the band gap and the permittivities, and pydefect 0.10.1 for the correction", "known_error": "Twenty donors' levels were 0.13 eV from measured ones on average, but the eight deeper than 0.1 eV were 0.3 off and the worst 1.2."}, "notes": ["Charges from +1 to −1 were calculated, in a supercell of 48 atoms whose images lie 10.8 Å apart. There, at one mean-value k-point, away from Γ, VASP relaxed eleven defect structures with PBEsol, and then, with r²SCAN, the best at each charge that the defect held. A relaxation stops, often at its first step in the second functional, once it is predicted to gain under 4 meV more in the first or 8 meV in the second, and that gain is counted. One that runs out of steps may have up to 50 meV left. The size correction (after Kumagai and Oba) uses a static permittivity of 7.4 to 7.6 by axis.", "Only the nearest neighbours are listed, so longer bonds may be left out.", "The remaining notes are on the crystal's structure and ground state.", "r²SCAN puts Cu's and Ag's filled d levels too high, so such a compound's gap is typically 0.6 to 1.1 eV too narrow, and can close."], "caution": "Some of these results are doubtful; see the notes after them.", "values": {"host_band_gap_eV": 2.82, "stable_charges": [1, 0], "further_charges_may_be_stable": true, "transition_levels": [{"charges": "+1/0", "above_valence_band_eV": 2.76, "below_conduction_band_eV": 0.06, "kind": "shallow donor"}]}, "structure": {"cell": {"a": 5.797, "c": 11.238}, "sites": [["Ag", "2a", 0, 0, 0], ["Mg", "4d", 0, 0.5, 0.25], ["In", "2b", 0, 0, 0.5], ["S", "8i", 0.2429, 0.2429, 0.3698]], "relaxed_in": "r²SCAN", "starting_structure": "a calculated one from the Alexandria database"}, "ground_state": {"method": "r²SCAN", "program": "our DFT code", "energy_above_hull_meV_per_atom": 15, "magnetic_order": "none"}, "notes_on_the_results": {"notes": ["VASP then ran HSE06 on two of the defect's structures and on the perfect cell, with the atoms held. Those are the states that were stable in r²SCAN or might become so, and the hybrid hasn't tested any other charge. The valence-band top is the perfect cell's highest level, moved by r²SCAN's step from its k-point to the true top, and the gap of 2.8 eV is HSE06's by our DFT code.", "As the Fermi level rises through the gap, the defect's charge goes from +1 to 0. (+1/0) is shallow: no deeper state of its electron was found, and a hydrogen-like model with a calculated band mass of 0.25 free-electron masses binds it by roughly 0.061 eV. No negative state was found to be stable in the gap (but no starting structure put a second electron into the first one's distortion).", "Counting from the valence-band top, the study from r²SCAN's energies, in the same gap, has (+1/0) at 2.59 eV. That study's energy at a charge of 0 isn't plain r²SCAN's, whose self-interaction tends to spread a carrier. The trapped electron's energy is taken from its orbital, as calculated in the same structure without that carrier. Not all of that study's levels are settled.", "At a charge of +1, it has 4 S at 2.29 Å, where Mg had 4 S at 2.45 Å.", "At a charge of −1 the extra electrons spread widely from each of the search's usual starting structures that settled in PBEsol, whose conduction band lies too low. So three distorted starting structures were relaxed again at a k-point where that band lies 0.51 eV higher. The lowest structure that kept those electrons localised was relaxed in r²SCAN at the usual k-point, and kept them there too.", "A shallow level's depth isn't the hybrid's own, since the model takes its mass and permittivity from the study in r²SCAN. HSE06 often makes so wide a gap too narrow, by a few tenths of an eV or, in the widest, by over 2 eV, so levels may lie further from one edge or both than is given, and one just inside the true gap may be missed."]}, "run_times": {"this_property": ["Our DFT code, r²SCAN single point (8 atoms, 75 k-points): 7 s on 4 vCPUs (AMD EPYC).", "Our DFT code, HSE06 single point (8 atoms, 75 k-points): 27 s on 16 vCPUs (AMD EPYC).", "Our DFT code, r²SCAN single point with band energies (8 atoms, 5×5×5 k-mesh, bands at 4 k-points): 8 s on 4 vCPUs (AMD EPYC).", "Our DFT code, r²SCAN DFPT Γ-point phonons, permittivity and Born charges with their ground state (8 atoms, 75 k-points, further k-points of its own for the field's response): 19 s on 16 vCPUs (AMD EPYC).", "pydefect, finite-size charge corrections, 16 runs: 2 to 3 s each on 4 vCPUs (AMD EPYC), summing to 37 s.", "Its runs, timed or not, include those on the perfect crystal, and the semilocal search for the defect's structures."]}}